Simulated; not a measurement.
{"formula": "LiYZn2Ge2", "space_group": "P-3m1", "property": "relaxed structure and formation energy", "method": {"name": "r²SCAN", "program": "dft", "known_error": "On alloys and other crystals with few anions or none in our tests, it missed measured formation enthalpies by 0.05 eV per atom and volumes by 1.5% on average. Its competing phases and elements may have used any of our builds. Put on one zero, their energies agreed within 0.13 meV per atom in nine of ten, but about one magnetic run in fifty ended in another state."}, "notes": ["A learned potential took the relaxation's first steps, and DFT finished it. No distortion of lower symmetry was looked for, except any that an order of spins or orbitals brings, so the crystal may be unstable against one.", "The hull is built from a list of measured and predicted phases of these elements, in the same method. Most of those were relaxed by a learned potential and then loosely by DFT, which in a few left the potential's cell as it was.", "In our tests the cohesive energies of 22 transition metals missed by 0.4 eV per atom on average, and a compound carries its elements' errors in proportion.", "The states at the Fermi level are averaged over about 0.1 eV.", "Our list of phases has no other structure of this formula, so none was compared."], "structure": {"cell": {"a": 4.208, "c": 6.888}, "sites": [["Li", "1a", 0, 0, 0], ["Y", "1b", 0, 0, 0.5], ["Zn", "2d", "1/3", "2/3", 0.1697], ["Ge", "2d", "1/3", "2/3", 0.7544]], "relaxed_in": "r²SCAN", "before_relaxation": {"source": "a calculated one from the Alexandria database", "space_group": "P-3m1", "cell": {"a": 4.262, "c": 6.85}, "sites": [["Li", "1a", 0, 0, 0], ["Y", "1b", 0, 0, 0.5], ["Zn", "2d", "1/3", "2/3", 0.1729], ["Ge", "2d", "1/3", "2/3", 0.7529]]}}, "values": {"formation_energy_eV_per_atom": -0.545, "energy_above_hull_meV_per_atom": 0, "cohesive_energy_eV_per_atom": 3.28, "band_gap_eV": 0.0, "states_at_fermi_level_per_eV_per_atom": 0.14, "unenhanced_sommerfeld_coefficient_mJ_per_K2_per_mol_of_atoms": 0.32, "density_g_per_cm3": 5.85, "volume_Å3_per_atom": 17.6, "magnetic_order": "none", "dimensions_of_bonding": 3, "is_polar": false, "nearest_neighbours_Å": {"Zn–Ge": 2.48, "Li–Zn": 2.7, "Y–Ge": 3.0}, "neighbours": {"Li": "6 Zn at 2.70 Å, 6 Ge at 2.96 Å and 2 Y at 3.44 Å", "Y": "6 Ge at 3.00 Å, 6 Zn at 3.33 Å and 2 Li at 3.44 Å", "Zn": "4 Ge (3 at 2.48 and 1 at 2.86 Å), 3 Li at 2.70 Å and 3 Y at 3.33 Å", "Ge": "4 Zn (3 at 2.48 and 1 at 2.86 Å), 3 Li at 2.96 Å and 3 Y at 3.00 Å"}, "shortest_distances_of_other_pairs_Å": {"Zn–Zn": 3.37}, "lowest_mixture_of_other_formulas": [{"formula": "Y4Zn5Ge6", "space_group": "Cmc2_1", "share_of_atoms": 0.417, "formation_energy_eV_per_atom": -0.639, "structure_is_from": "the Materials Project"}, {"formula": "Li2YZn2Ge2", "space_group": "R-3m", "share_of_atoms": 0.366, "formation_energy_eV_per_atom": -0.563, "structure_is_from": "Alexandria"}, {"formula": "LiZnGe", "space_group": "P-6m2", "share_of_atoms": 0.186, "formation_energy_eV_per_atom": -0.272, "structure_is_from": "the Materials Project"}, {"formula": "Y2Zn17", "space_group": "R-3m", "share_of_atoms": 0.031, "formation_energy_eV_per_atom": -0.283, "structure_is_from": "the Materials Project"}], "energy_above_that_mixture_meV_per_atom": -13}, "notes_on_the_results": {"notes": ["The formation energy is relative to bcc Li, hcp Y (ferromagnetic in r²SCAN, unlike the real metal; the moments lower that metal by about 40 meV per Y atom), hcp Zn and diamond Ge.", "The relaxed crystal is itself among the listed phases, one from Alexandria.", "No lower state came from starting with parallel spins.", "Its electrons could fill whole bands, but these overlap the next by at least 1.03 eV."]}, "run_times": {"relaxation_and_ground_state": ["The learned potential PET-MAD, first guess at the structure, which DFT may not use (6 atoms): 8 s on 4 vCPUs (Intel Xeon).", "r²SCAN single point, 5 runs (6 atoms): from 7 s (375 k-points, light settings) to 14 s (972 k-points) on 4 vCPUs (Intel Xeon), summing to 55 s.", "r²SCAN relaxation (6 atoms, 450 k-points, 5 steps): 13 s on 4 vCPUs (Intel Xeon).", "r²SCAN single point with band energies (6 atoms, 450 k-points, bands at 231 k-points): 15 s on 4 vCPUs (Intel Xeon).", "Together these used 6.1 vCPU-minutes."]}}